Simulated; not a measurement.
{"formula": "NH4(C2HO4)(C2H2O4)·2H2O", "space_group": "P-1", "property": "spin–orbit splittings at the band edges", "method": {"name": "r²SCAN with spin–orbit coupling", "program": "dft", "known_error": "In our tests on 11 semiconductors with no atom heavier than tellurium, r²SCAN's split-off energies were typically 5% under the measured ones (in Carrier and Wei, arXiv:cond-mat/0403409), while its gaps are usually too narrow, and its spin splittings have had only one test against measurement (Sakano et al., arXiv:1205.3005)."}, "notes": ["The bands, and so the gap, were made self-consistent with spin–orbit coupling, with no atom moved.", "The crystal has an inversion, which with time reversal keeps every level twofold, so no band's spins are split.", "Coordinates of k are in the reciprocal axes of the conventional cell.", "The remaining notes are on the crystal's structure and ground state.", "In a crystal of molecules, the gap in r²SCAN+rVV10 was typically 35 to 45% narrower than by G₀W₀ in our tests."], "structure": {"cell": {"a": 6.034, "b": 7.142, "c": 10.324, "alpha": 95.76, "beta": 99.48, "gamma": 94.74}, "sites": [["C", "2i", 0.0042, 0.0484, 0.4368], ["C", "2i", 0.0832, 0.5097, 0.5659], ["C", "2i", 0.2273, 0.9297, 0.9579], ["C", "2i", 0.2514, 0.8211, 0.0813], ["H", "2i", 0.1315, 0.4251, 0.7464], ["H", "2i", 0.1656, 0.93, 0.7403], ["H", "2i", 0.2366, 0.5129, 0.9267], ["H", "2i", 0.2339, 0.2925, 0.2816], ["H", "2i", 0.2651, 0.2974, 0.8886], ["H", "2i", 0.2932, 0.4693, 0.1913], ["H", "2i", 0.3314, 0.2445, 0.1417], ["H", "2i", 0.3542, 0.6981, 0.4381], ["H", "2i", 0.3585, 0.8506, 0.2725], ["H", "2i", 0.4087, 0.2017, 0.5707], ["H", "2i", 0.5002, 0.3671, 0.2768], ["O", "2i", 0.0074, 0.4204, 0.654], ["O", "2i", 0.1667, 0.0063, 0.6552], ["O", "2i", 0.1623, 0.1655, 0.4314], ["O", "2i", 0.1749, 0.8278, 0.8487], ["O", "2i", 0.2124, 0.6484, 0.0701], ["O", "2i", 0.2622, 0.1059, 0.9769], ["O", "2i", 0.2664, 0.6044, 0.5784], ["O", "2i", 0.2757, 0.4229, 0.8571], ["O", "2i", 0.3155, 0.9292, 0.1918], ["O", "2i", 0.4456, 0.7475, 0.3768], ["N", "2i", 0.3394, 0.3439, 0.2225]], "relaxed_in": "r²SCAN+rVV10", "starting_structure": "a measured one from the Crystallography Open Database"}, "values": {"r²SCAN_gap_without_the_coupling_eV": 3.66, "r²SCAN_gap_with_the_coupling_eV": 3.67, "valence_top_at": "zone-boundary point k = (0.5, 0, 0)", "conduction_bottom_at": "near k = (0.46, 0, −0.62)", "valence_spin_splitting_meV": 0, "valence_spin_splitting_coefficient_α_eV_Å": 0, "conduction_spin_splitting_meV": 0, "conduction_spin_splitting_coefficient_α_eV_Å": 0}, "measured": ["Measured: optical gap 4.01 eV."], "ground_state": {"method": "r²SCAN+rVV10", "program": "dft", "energy_above_hull_meV_per_atom": 48, "magnetic_order": "none"}, "notes_on_the_results": {"notes": ["Without the coupling, neither edge is a threefold level that lies clear of the other bands, so no split-off energy is given.", "The remaining notes are on the crystal's structure and ground state.", "Its volume ends 7% smaller than in the measured structure from which it began. The calculation leaves out thermal and zero-point expansion."]}, "run_times": {"this_property": ["r²SCAN single point, 2 runs (52 atoms): 6 s (24 k-points) and 16 s (96 k-points) on 16 vCPUs (AMD EPYC).", "r²SCAN single point with band energies, 3 runs (52 atoms, 24 k-points): from 7 s (bands at 15 k-points) to 18 s (bands at 113 k-points) on 16 vCPUs (AMD EPYC), summing to 37 s.", "r²SCAN+SOC single point with band energies (52 atoms, 24 k-points, with a search for the band edges over many further k-points): 16 s on 16 vCPUs (AMD EPYC).", "Together these used 20 vCPU-minutes."]}}